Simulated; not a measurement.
{"material": "amorphous SiO₂/largely crystalline HfO₂ with an oxide layer of 75% Ho and 25% Nb", "family": "dipole layers between amorphous silica and largely crystalline hafnia", "design": {"dopant": "Nb", "codopant": "Ho", "share": 75}, "added_cations_1e14_per_cm2": {"Ho": 5.44, "Nb": 1.81}, "method": "Learned potentials made this structure. NEP89 quenched the two films, and PET-MAD relaxed them, and then, with every mass set to 25 u, melted the middle of the stack at 5000 K, held it at 3200 K for 4.5 ps, cooled it to 1400 K in 9 ps and then to 100 K, and relaxed it. r²SCAN in our DFT code at 500 eV (PAW, Γ point, dipole correction) then relaxed it for up to 12 steps, towards 0.12 eV/Å. Atoms tagged 0 stayed where the potentials put them, and those tagged 2 moved as one body. The undoped stacks' and crystalline oxides' values were calculated beforehand in our DFT code, with the same PAW files. A threshold shift is the vacuum step of a blank, which is the same stack with a layer of HfO₂, less this stack's. The learned potential is poor for open 4f shells, so it melted Y in place of Ho, and only the DFT relaxation tells the two apart. There Ho is trivalent, with its 4f electrons held in the core, so their levels are left out of the gap.", "check_against_measurements": "This method missed its check: for six elements, differences between mean shifts were 0.32 V off, where 0.25 was allowed and predicting no change gives 0.44. That supports a large change's direction, and not its size. The other quantities are unchecked. No measured shift was compared for Ho. No measured shift was compared for Nb.", "limits": "There is no silicon channel, gate metal or fixed charge, and the layer was put at the interface by hand. The potentials have no explicit long-range electrostatics. PET-MAD's energies favour large dipoles more than r²SCAN's do, so it probably exaggerates differences between layers. The slab's free faces can set its gap. The melt's height is fixed by an assumed volume for each oxide, which the added thickness mostly repeats.", "note": "This is one small glass. Its step scatters from glass to glass by 0.6 to 1.2 V, depending on the layer, so only the mean of many is a prediction. A state's shares are as our DFT code divides it among the atoms, and another division would give other shares.", "caution": "Some of these results are doubtful; see the notes after them.", "zero_of_the_shifts": "The blank only adds HfO₂ to HfO₂, which should shift nothing, yet its vacuum step lies 0.26 ± 0.05 V from that of the stack with no layer, for an unknown cause. So the zero of these shifts is unsure by about that much, and those from the blank were mostly more negative than the measured ones.", "threshold_shift_of_all_cells_V": {"mean": -0.393, "standard_error": 0.077, "cells": 127, "mean_from_the_stack_with_no_layer": -0.137}, "r2SCAN": {"vacuum_step_hafnia_less_silica_eV": -1.459, "slab_gap_eV": 4.089, "highest_filled_state_shares": {"Si": 0.0, "O": 0.94, "Hf": 0.03, "Ho": 0.03, "Nb": 0.0}, "lowest_empty_state_shares": {"Si": 0.01, "O": 0.38, "Hf": 0.35, "Ho": 0.02, "Nb": 0.26}, "threshold_shift_V": -0.021, "largest_force_left_eV_per_angstrom": 0.105, "dopants": {"Ho": {"effective_coordination_number": 5.56, "oxygen_bond_angstrom": 2.27, "share_of_its_oxygens_on_Si": 0.52, "share_of_its_oxygens_on_Hf": 0.52}, "Nb": {"effective_coordination_number": 4.07, "oxygen_bond_angstrom": 1.875, "share_of_its_oxygens_on_Si": 0.11, "share_of_its_oxygens_on_Hf": 0.56}}, "Si_O_Si_bridges": 41, "oxygens_on_one_Si": 14, "O_O_bonds": 0}, "structure_from_the_learned_potentials": {"cell_angstrom": [10.5, 10.5, 29.0], "elements": "Si O Si O O O O O O Si O O Si O O O Si O O O Si O O O Si O O O O O Si O Si Si Si Si Si Si O O O O O Si Si O O O Si O O Si O Si Si O O Si O Si O O O O Si O O O O O Si O O Hf O O O O O O O O Hf Hf O Hf O O Hf O O O O O O O O O Hf Hf Hf Hf Hf Hf Hf O Hf O O O O O Hf Hf Hf Hf O O O Hf O O O Hf O O O Hf O O O O O Hf Hf O O O O Hf O Hf O O Ho Nb O Ho O O O O Ho O O Ho O O Ho Nb Ho O O O O O", "tags": "0010100110000100011111110000010100001110001101101101011001100100011011102112212211121121212121122212121112211112112122112222112222121221121212211111111111111111111111", "positions_angstrom": [[4.132, 8.754, 5.733], [2.688, 8.373, 5.031], [9.186, 9.355, 15.514], [7.721, 10.191, 6.094], [8.851, 0.393, 15.976], [3.812, 10.216, 6.341], [1.936, 1.716, 5.851], [3.398, 3.519, 9.558], [1.616, 0.367, 13.15], [5.612, 3.394, 6.445], [0.353, 2.418, 7.941], [10.269, 0.332, 6.447], [8.254, 7.881, 8.268], [9.146, 2.61, 10.135], [8.756, 3.938, 7.703], [3.432, 5.638, 8.151], [9.342, 2.672, 8.535], [2.214, 1.353, 10.771], [2.519, 7.868, 11.89], [7.255, 0.654, 10.922], [4.079, 7.874, 11.138], [5.878, 3.937, 10.704], [1.072, 2.984, 12.552], [1.464, 6.427, 9.899], [0.407, 1.832, 6.403], [3.043, 1.366, 8.121], [9.001, 9.326, 8.251], [4.945, 4.82, 6.022], [0.233, 7.231, 5.352], [10.267, 9.454, 14.325], [9.237, 6.753, 5.791], [3.628, 7.812, 9.566], [8.638, 3.799, 6.076], [2.546, 6.866, 8.776], [3.883, 5.871, 6.596], [1.753, 7.31, 5.878], [1.205, 10.232, 14.575], [8.494, 1.72, 11.369], [5.172, 9.137, 11.214], [9.83, 2.774, 5.576], [2.514, 5.866, 5.701], [5.71, 3.415, 8.049], [2.579, 4.629, 13.995], [1.095, 4.42, 13.353], [7.04, 8.724, 5.875], [7.774, 2.792, 12.416], [5.476, 3.716, 13.65], [8.46, 1.379, 8.057], [5.046, 3.336, 9.513], [3.49, 2.103, 13.036], [4.424, 7.41, 6.621], [1.176, 6.995, 11.412], [5.634, 8.903, 5.071], [8.67, 7.523, 11.321], [2.06, 1.69, 12.371], [9.16, 6.843, 7.414], [8.917, 5.226, 5.363], [3.188, 1.892, 9.618], [8.119, 7.372, 9.77], [3.354, 1.25, 6.552], [6.888, 8.104, 7.397], [7.788, 8.76, 11.921], [7.098, 3.296, 5.78], [4.581, 2.198, 6.041], [8.854, 0.055, 7.207], [4.805, 1.696, 10.019], [9.542, 1.033, 12.348], [1.863, 7.658, 7.498], [8.316, 6.192, 12.102], [4.756, 6.616, 11.85], [6.584, 9.817, 11.825], [8.114, 7.74, 5.128], [9.176, 1.536, 23.915], [10.19, 1.082, 17.421], [7.389, 4.533, 20.219], [6.366, 1.534, 23.965], [9.176, 5.038, 23.912], [9.126, 10.318, 18.763], [1.436, 3.285, 22.153], [3.932, 8.534, 23.916], [5.293, 1.322, 19.988], [7.131, 7.731, 17.712], [0.711, 6.383, 19.997], [10.471, 10.283, 23.541], [3.778, 3.504, 19.007], [5.524, 3.307, 19.961], [3.927, 1.541, 23.911], [1.935, 6.344, 16.207], [7.804, 1.535, 22.442], [2.293, 5.042, 20.403], [3.968, 6.784, 21.956], [1.523, 3.944, 17.802], [9.182, 8.536, 23.915], [7.372, 2.448, 15.412], [8.203, 5.764, 16.022], [3.924, 5.038, 23.916], [6.366, 5.034, 23.966], [3.961, 3.292, 21.956], [3.188, 5.227, 17.835], [5.221, 6.785, 23.542], [7.038, 10.466, 19.678], [2.555, 5.036, 22.44], [8.86, 3.321, 19.587], [8.921, 8.15, 18.621], [5.201, 7.827, 18.341], [6.687, 3.285, 22.152], [10.473, 6.785, 23.537], [0.824, 0.995, 15.615], [7.864, 8.533, 15.079], [7.845, 1.699, 20.351], [1.226, 10.457, 18.233], [9.213, 3.284, 21.958], [1.691, 3.233, 19.692], [3.992, 3.302, 14.742], [7.803, 5.035, 22.441], [3.77, 10.318, 19.72], [9.216, 10.284, 21.958], [1.117, 5.036, 23.963], [10.454, 4.449, 19.987], [0.548, 10.296, 20.125], [1.116, 1.534, 23.969], [6.373, 8.536, 23.967], [6.69, 10.284, 22.15], [5.216, 3.285, 23.539], [7.832, 8.664, 20.265], [0.03, 1.844, 19.579], [6.692, 6.786, 22.155], [5.224, 10.283, 23.54], [1.44, 10.286, 22.153], [3.966, 10.282, 21.959], [10.5, 8.35, 19.951], [9.216, 6.786, 21.955], [2.405, 1.349, 20.336], [2.559, 8.536, 22.442], [2.552, 1.536, 22.442], [6.541, 3.076, 18.206], [9.819, 6.362, 18.428], [1.442, 6.787, 22.147], [4.968, 7.428, 16.346], [10.467, 3.284, 23.542], [2.066, 6.814, 18.65], [7.808, 8.535, 22.443], [1.123, 8.534, 23.965], [2.359, 9.053, 20.359], [6.422, 5.314, 12.356], [6.925, 7.013, 15.714], [4.125, 4.793, 16.091], [1.8, 8.481, 17.205], [10.46, 4.163, 14.512], [0.916, 5.732, 12.42], [4.746, 6.026, 18.841], [5.939, 6.385, 14.286], [3.574, 6.635, 14.75], [6.145, 0.126, 13.128], [10.285, 7.835, 11.358], [10.347, 5.043, 16.627], [5.418, 9.178, 19.877], [9.919, 8.622, 16.797], [9.185, 2.148, 14.15], [6.354, 1.862, 16.778], [5.64, 2.014, 12.22], [4.632, 1.91, 16.089], [9.408, 2.982, 17.545], [3.732, 9.238, 17.999], [2.243, 9.137, 15.155], [6.61, 0.242, 17.728]]}, "structure_after_r2SCAN": {"cell_angstrom": [10.5, 10.5, 29.0], "elements": "Si O Si O O O O O O Si O O Si O O O Si O O O Si O O O Si O O O O O Si O Si Si Si Si Si Si O O O O O Si Si O O O Si O O Si O Si Si O O Si O Si O O O O Si O O O O O Si O O Hf O O O O O O O O Hf Hf O Hf O O Hf O O O O O O O O O Hf Hf Hf Hf Hf Hf Hf O Hf O O O O O Hf Hf Hf Hf O O O Hf O O O Hf O O O Hf O O O O O Hf Hf O O O O Hf O Hf O O Ho Nb O Ho O O O O Ho O O Ho O O Ho Nb Ho O O O O O", "tags": "0010100110000100011111110000010100001110001101101101011001100100011011102112212211121121212121122212121112211112112122112222112222121221121212211111111111111111111111", "positions_angstrom": [[4.132, 8.754, 5.733], [2.688, 8.373, 5.031], [9.293, 9.596, 15.288], [7.721, 10.191, 6.094], [8.997, 0.653, 15.714], [3.812, 10.216, 6.341], [1.936, 1.716, 5.851], [3.421, 3.584, 9.509], [1.789, 0.49, 13.024], [5.612, 3.394, 6.445], [0.353, 2.418, 7.941], [10.269, 0.332, 6.447], [8.254, 7.881, 8.268], [9.187, 2.656, 10.128], [8.756, 3.938, 7.703], [3.432, 5.638, 8.151], [9.342, 2.672, 8.535], [2.178, 1.51, 10.716], [2.546, 7.929, 11.853], [7.259, 0.784, 10.908], [4.088, 7.963, 11.044], [5.904, 4.019, 10.679], [1.088, 3.129, 12.539], [1.466, 6.458, 9.896], [0.407, 1.832, 6.403], [3.043, 1.366, 8.121], [9.001, 9.326, 8.251], [4.945, 4.82, 6.022], [0.233, 7.231, 5.352], [10.425, 9.567, 14.146], [9.237, 6.753, 5.791], [3.6, 7.889, 9.494], [8.638, 3.799, 6.076], [2.546, 6.866, 8.776], [3.883, 5.871, 6.596], [1.753, 7.31, 5.878], [1.352, 10.342, 14.423], [8.522, 1.799, 11.368], [5.16, 9.231, 11.14], [9.83, 2.774, 5.576], [2.514, 5.866, 5.701], [5.71, 3.415, 8.049], [2.601, 4.899, 13.87], [1.117, 4.6, 13.286], [7.04, 8.724, 5.875], [7.815, 2.914, 12.374], [5.553, 3.927, 13.575], [8.46, 1.379, 8.057], [5.063, 3.391, 9.513], [3.536, 2.368, 12.937], [4.424, 7.41, 6.621], [1.163, 7.12, 11.362], [5.634, 8.903, 5.071], [8.68, 7.647, 11.304], [2.12, 1.875, 12.307], [9.16, 6.843, 7.414], [8.917, 5.226, 5.363], [3.204, 1.966, 9.585], [8.105, 7.382, 9.773], [3.354, 1.25, 6.552], [6.888, 8.104, 7.397], [7.78, 8.902, 11.832], [7.098, 3.296, 5.78], [4.581, 2.198, 6.041], [8.854, 0.055, 7.207], [4.804, 1.768, 10.051], [9.568, 1.147, 12.37], [1.863, 7.658, 7.498], [8.359, 6.359, 12.162], [4.79, 6.677, 11.652], [6.554, 9.939, 11.758], [8.114, 7.74, 5.128], [9.27, 1.832, 23.69], [10.291, 1.326, 17.219], [7.503, 4.842, 20.022], [6.461, 1.829, 23.74], [9.271, 5.334, 23.688], [9.18, 10.611, 18.547], [1.531, 3.58, 21.928], [4.026, 8.83, 23.691], [5.364, 1.614, 19.747], [7.215, 8.013, 17.467], [0.759, 6.668, 19.808], [10.565, 10.578, 23.317], [3.876, 3.806, 18.82], [5.623, 3.594, 19.763], [4.021, 1.836, 23.686], [1.952, 6.602, 16.069], [7.898, 1.831, 22.217], [2.366, 5.331, 20.177], [4.062, 7.079, 21.731], [1.608, 4.201, 17.591], [9.277, 8.832, 23.69], [7.389, 2.627, 15.224], [8.272, 6.066, 15.801], [4.018, 5.334, 23.692], [6.46, 5.33, 23.741], [4.056, 3.587, 21.731], [3.25, 5.527, 17.669], [5.315, 7.08, 23.317], [7.111, 10.758, 19.461], [2.65, 5.332, 22.215], [8.929, 3.601, 19.339], [8.978, 8.425, 18.404], [5.286, 8.143, 18.079], [6.781, 3.581, 21.927], [10.568, 7.081, 23.312], [1.003, 1.092, 15.475], [7.951, 8.814, 14.851], [7.907, 2.0, 20.135], [1.3, 10.717, 18.066], [9.307, 3.579, 21.733], [1.768, 3.513, 19.478], [4.025, 3.618, 14.625], [7.898, 5.331, 22.216], [3.836, 10.604, 19.487], [9.31, 10.579, 21.733], [1.211, 5.331, 23.738], [10.527, 4.728, 19.752], [0.604, 10.583, 19.936], [1.211, 1.83, 23.744], [6.467, 8.832, 23.742], [6.784, 10.58, 21.925], [5.31, 3.581, 23.315], [7.908, 8.956, 20.052], [0.1, 2.127, 19.364], [6.786, 7.082, 21.93], [5.318, 10.579, 23.315], [1.534, 10.581, 21.928], [4.061, 10.577, 21.734], [10.577, 8.641, 19.716], [9.311, 7.082, 21.73], [2.484, 1.639, 20.12], [2.653, 8.832, 22.217], [2.647, 1.831, 22.218], [6.671, 3.382, 18.02], [9.873, 6.643, 18.228], [1.537, 7.082, 21.923], [5.026, 7.762, 16.11], [10.561, 3.579, 23.317], [2.116, 7.106, 18.477], [7.903, 8.831, 22.218], [1.218, 8.829, 23.74], [2.444, 9.337, 20.152], [6.451, 5.475, 12.264], [6.989, 7.295, 15.472], [4.181, 5.14, 15.916], [1.84, 8.741, 17.073], [10.501, 4.347, 14.451], [0.826, 5.878, 12.357], [4.82, 6.355, 18.6], [5.939, 6.661, 14.088], [3.564, 6.995, 14.614], [6.063, 0.23, 13.054], [10.295, 7.992, 11.268], [10.43, 5.32, 16.476], [5.491, 9.48, 19.636], [9.996, 8.915, 16.617], [9.247, 2.394, 14.075], [6.373, 2.146, 16.62], [5.696, 2.17, 12.212], [4.63, 2.241, 15.987], [9.504, 3.242, 17.3], [3.775, 9.521, 17.777], [2.377, 9.211, 14.982], [6.67, 0.505, 17.501]]}, "notes_on_the_results": {"known_limit": "Where our DFT code holds a lanthanide's 4f shell in the core, it uses pslibrary's PAW files with an added f projector. That projector was set by agreement with VASP, so a repeat in VASP isn't wholly independent. "}, "run_times": ["melt and quench of 2 cells with the learned potential PET-MAD, 64 runs (166 atoms): 2,017 to 4,886 s each on 4 vCPUs (AMD EPYC, Intel Xeon).", "r²SCAN relaxation in our DFT code, 128 runs (166 atoms): 128 to 1,450 s each on 16 vCPUs (AMD EPYC, Intel Xeon).", "HSE06 single point in our DFT code, 4 runs (166 atoms): 413 to 630 s each on 16 vCPUs (AMD EPYC)."]}